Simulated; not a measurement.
{"step": "Ti(N(CH3)2)Cp(NH)* → Ti(HN(CH3)2)CpN*", "abbreviations": {"Cp": "cyclopentadienyl, C5H5"}, "face": "TiN(100)", "about": "Part of a network of reactions for the thermal atomic layer deposition of TiN on itself. The slab was cut from the crystal at rev-vdW-DF2's lattice (a = 4.230 Å), and is 6.4 Å thick, with its lowest 50% of atoms held and N and Ti outermost. In rev-vdW-DF2 it had the lowest surface energy of 6 endings with the film's own formula, of 6 low-index faces that aren't polar, each in its smallest cell. In rev-vdW-DF2's tests of this slab with Cl, CO and an adatom, a finer k-mesh than the energies' moved an energy of adsorption by up to 0.03 eV (1.4%), a wider cell (where the site was the same) by 0.010 eV (0.5%), and more held layers by 0.12 eV (6.2%), where the percentages are of those energies' mean size. Its low work function can bring the program's warning of density in the vacuum, but 7.5 Å more vacuum moved the energies of NH₃, NH₂ and Br by under 0.001 eV (0.1% of their binding). Vibrations are taken on a rigid slab, so by the reduced mass the stretch of a bond to one of its N, other than H's, can be a quarter or more too low.", "method": "Plane-wave PAW DFT in our DFT code. rev-vdW-DF2 made the structures and vibrations, from starts that learned potentials proposed, and r²SCAN+rVV10, optB88-vdW and RPBE are single points on those structures. optB88-vdW is close kin to rev-vdW-DF2, so their agreement shows little, and RPBE has no dispersion, so it binds large fragments too weakly. A star marks what is adsorbed. Each fragment is alone in its cell on a clean face, where a film that grows is crowded and rough. Energies are electronic, with no zero-point energy unless they say so. The slab is Ti60N60, with its lowest 60 atoms held, in a cell of 1.34 nm² by 25 Å, with a dipole correction. Its k-mesh is 2×2 shifted for structures and 2×2 shifted for energies, which are extrapolated from a Gaussian smearing of 0.2 eV. Each energy had a search for lower electronic states. rev-vdW-DF2's also tested for a magnet, and the other methods have spin only where it found one. Wavenumbers are with the slab held still, so by the reduced mass the stretch of a bond to one of its atoms is too low, by up to about half where that atom is much the lighter. Reactants and products are each at their lowest found, and apart, from runs that aren't among those timed here. Atoms count as bonded within 1.22 times the sum of their covalent radii plus 0.1 Å, and hollows of different stacking aren't told apart.", "search": "The learned potential PET-MAD began 18 scans and 40 guesses with the bonds half made, and refined the lowest, which it also tried at 24 other places. Another learned potential climbed from 32 copies of the lowest tops. DFT tried 2 of the lowest paths, and a lower one may exist. Moves between sites and conformers are taken to be faster than the step. One calculator jumped between all these structures, which is the likely cause of any warning on its trajectory's energy.", "known_errors": ["Against 15 barriers of small molecules on Ru, Rh, Ir and NiAl, derived from measurements (three are those of functionals that match molecular beams, one of them RPBE), the mean absolute error was 0.41 eV (46% of the mean size) in rev-vdW-DF2, 0.50 (55%) in r²SCAN+rVV10, 0.35 (39%) in optB88-vdW and 0.16 (18%) in RPBE. On average rev-vdW-DF2 put the 7 from the gas 0.56 eV (77%) too low, the 5 splittings on the surface 0.29 eV (31%) too low and the 3 recombinations 0.28 eV (22%) too high. In rev-vdW-DF2, 29 differences between them of over 0.2 eV (0.87 on average) were 58% off, and 86% had the right sign. So rev-vdW-DF2 missed our pass mark (0.2 eV and 25%, with differences under 50% off and 85% right in sign). RPBE met it. Trends between faces are barely tested. No measured case had a halogen, a precursor or a large ligand, or was on Mo or a silicide.", "In all 26 whole reactions that were checked against tabulated enthalpies (of metal halides, carbonyls and RuO₄), all four methods put the way from the gaseous precursor to the film too far uphill, by a mean 1.6 to 1.9 eV a molecule (47% to 57% of the mean size). Their spread doesn't show this error, and how it's shared among the steps is unknown.", "A random 162 steps were searched again on PET-MAD alone, about three times as hard and from another seed. In rev-vdW-DF2 its top was over 0.1 eV lower (about 14% of a typical barrier) in 24, and that much higher in 11. Only 10 of the lower ones were converged saddles that lead to the products, and those were at most 0.5 eV lower.", "As a test of the program alone, VASP made r²SCAN+rVV10 single points on the same structures for 1099 steps of smaller fragments without spin. Its barriers differed from our DFT code's by a mean 0.004 eV (0.6% of their mean size), and by at most 0.03."], "outcome": "The top is a saddle that was converged on DFT's forces, with a negative curvature along its mode. DFT relaxations from its two sides gave the structures before and after it. Those could stop at 0.05 eV/Å, so either may be a shelf and no true minimum.", "top_above_the_reactants_eV": {"rev-vdW-DF2": 2.35, "r²SCAN+rVV10": 2.44, "optB88-vdW": 2.4, "RPBE": 2.33, "range": "0.11 eV, 5% of their mean size (0.09 eV without RPBE)"}, "reaction_energy_eV": {"rev-vdW-DF2": 1.6, "r²SCAN+rVV10": 1.71, "optB88-vdW": 1.6, "RPBE": 1.32, "range": "0.39 eV, 25% of their mean size (0.11 eV without RPBE)", "signs": "agree"}, "rates": {"about": "By transition-state theory, at kT/h over the highest in free energy of the top and the two sides, with no tunnelling, diffusion or count of equivalent paths. Where two fragments meet, a constant is per site, and is to be multiplied by both coverages. The adsorbate's atoms vibrate harmonically on a rigid slab, with imaginary modes and those under 50 cm⁻¹ raised to that, which understates the entropy of what is loosely bound.", "°C": [200, 300, 400], "forward": {"rev-vdW-DF2_zero_point_change_to_the_top_eV": -0.1, "rev-vdW-DF2_prefactor_over_the_top_at_300_°C_per_s": "1.4e+13", "log10_rate_constant_per_s": {"rev-vdW-DF2": [-10.9, -6.6, -3.7], "r²SCAN+rVV10": [-11.8, -7.4, -4.3], "optB88-vdW": [-11.3, -7.0, -4.0], "RPBE": [-10.6, -6.4, -3.5], "range": [1.2, 1.0, 0.8], "range_without_RPBE": [0.9, 0.8, 0.6]}}, "backward": {"rev-vdW-DF2_zero_point_change_to_the_top_eV": -0.17, "rev-vdW-DF2_prefactor_over_the_top_at_300_°C_per_s": "1.6e+12", "log10_rate_constant_per_s": {"rev-vdW-DF2": [5.9, 7.1, 7.9], "r²SCAN+rVV10": [6.2, 7.2, 8.0], "optB88-vdW": [5.4, 6.6, 7.5], "RPBE": [3.2, 4.8, 5.9], "range": [3.0, 2.4, 2.1], "range_without_RPBE": [0.8, 0.6, 0.5]}}}, "in_rev-vdW-DF2": {"apart": {"Ti(N(CH3)2)Cp(NH)*": "Ti to 1 N and 4 Ti; N to 1 Ti (×2)", "Ti(HN(CH3)2)CpN*": "Ti to 1 N and 4 Ti; N to 1 Ti"}, "along_the_path": {"before": {"eV_against_the_top_on_the_structures_mesh": -2.34, "parting_N21–H22_Å": 1.02, "forming_N6–H22_Å": 3.8, "bonded": "Ti to 1 N and 4 Ti; N to 1 Ti (×2)"}, "top": {"eV_against_the_top_on_the_structures_mesh": 0.0, "parting_N21–H22_Å": 1.46, "forming_N6–H22_Å": 1.27, "bonded": "Ti to 1 N and 4 Ti; N to 1 Ti (×2)"}, "after": {"eV_against_the_top_on_the_structures_mesh": -0.44, "parting_N21–H22_Å": 2.69, "forming_N6–H22_Å": 1.04, "bonded": "Ti to 1 N and 4 Ti; N to 1 Ti (×2)"}}, "at_the_top": {"bonds_to_the_slab_Å": {"Ti1–N(s)": [2.05], "Ti1–Ti(s)": [2.8, 3.01, 3.12, 3.25], "N6–Ti(s)": [2.28], "N21–Ti(s)": [1.94]}, "own_bonds_Å": {"Ti1–N6": 2.47, "C2–N6": 1.48, "N6–C7": 1.48, "Ti1–C11": 2.34, "Ti1–C13": 2.37, "C11–C13": 1.43, "Ti1–C15": 2.44, "C13–C15": 1.41, "Ti1–C17": 2.49, "C15–C17": 1.42, "Ti1–C19": 2.45, "C11–C19": 1.44, "C17–C19": 1.41, "Ti1–N21": 1.78, "Ti1–H22": 1.83, "N6–H22": 1.27}, "bader_charge_e": -0.39, "bader_charges_e": {"Ti1": 1.58, "C2": 0.3, "N6": -1.1, "C7": 0.28, "C11": -0.25, "C13": -0.12, "C15": -0.13, "C17": -0.14, "C19": -0.16, "N21": -1.22}, "work_function_eV": {"clean": 3.18, "with_it": 3.09}, "d_band_centre_of_the_bonded_atoms_when_clean_eV": 0.79, "largest_move_of_a_slab_atom_Å": 0.32, "wavenumbers_cm-1": "1207i 51 81 84 100 106 156 166 173 200 209 239 263 278 299 310 346 357 429 478 528 598 600 738 748 769 788 824 829 864 877 892 981 1000 1012 1014 1042 1052 1068 1099 1111 1170 1203 1236 1332 1356 1364 1405 1410 1418 1425 1433 1448 1456 1857 2871 2885 2926 2935 2985 3002 3063 3123 3132 3143 3153", "structure_Å": "Ti1 0.00 0.00 2.10; C2 -2.86 0.50 3.03; H3 -2.73 -0.54 2.70; H4 -2.64 0.57 4.11; H5 -3.92 0.77 2.88; N6 -2.02 1.41 2.24; C7 -2.36 2.79 2.66; H8 -2.27 2.91 3.75; H9 -3.40 3.02 2.37; H10 -1.67 3.51 2.19; C11 1.47 -1.70 2.75; H12 2.26 -2.14 2.14; C13 1.66 -0.62 3.67; H14 2.53 0.03 3.72; C15 0.48 -0.49 4.44; H16 0.29 0.27 5.19; C17 -0.43 -1.51 4.03; H18 -1.42 -1.68 4.44; C19 0.18 -2.27 3.01; H20 -0.25 -3.13 2.51; N21 0.64 1.67 2.08; H22 -0.78 1.62 2.41; Ti(s) -2.05 1.05 -0.01; Ti(s) -1.32 -1.96 -0.14; Ti(s) 1.68 -1.20 -0.09; Ti(s) 0.93 1.80 0.16; N(s) -0.19 -0.10 0.06"}}, "notes": ["Past the top further bonds part, to give TiCpN* + HN(CH3)2*, so the path doesn't end at the equation's products, and any backward rate follows only from detailed balance."], "run_times": ["a search for a fragment's poses with the learned potential PET-MAD (142 atoms): 747 s on 16 vCPUs (Intel Xeon).", "a search for a step's saddles with the learned potential PET-MAD (142 atoms): 997 s on 16 vCPUs (AMD EPYC).", "rev-vdW-DF2 search for a saddle and its ends in our DFT code, with the learned potential PET-MAD choosing the steps (142 atoms): 1,515 s on 16 vCPUs (Intel Xeon).", "rev-vdW-DF2 relaxation of a slab in our DFT code (120 atoms): 53 s on 16 vCPUs (AMD EPYC).", "rev-vdW-DF2 single point on a slab in our DFT code, with a search for lower electronic states, 3 runs (120 to 142 atoms): 85 to 949 s each on 16 vCPUs (AMD EPYC, Intel Xeon).", "r²SCAN+rVV10 single point on a slab in our DFT code, with a search for lower electronic states, 2 runs (120 to 142 atoms): 297 to 347 s each on 16 vCPUs (Intel Xeon).", "optB88-vdW single point on a slab in our DFT code, with a search for lower electronic states, 2 runs (120 to 142 atoms): 63 to 177 s each on 16 vCPUs (AMD EPYC, Intel Xeon).", "RPBE single point on a slab in our DFT code, with a search for lower electronic states, 2 runs (120 to 142 atoms): 41 to 45 s each on 16 vCPUs (AMD EPYC, Intel Xeon).", "searches for saddles and their ends with a learned potential, and not DFT (142 atoms): 19 s on one shared H100.", "rev-vdW-DF2 force constants of an adsorbate by finite differences in our DFT code, 4 runs (142 atoms): 773 to 1,377 s each on 16 vCPUs (AMD EPYC, Intel Xeon)."]}